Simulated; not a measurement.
{"formula": "Ca2NiPtO6", "space_group": "C2/m", "property": "plasma frequency and Fermi velocity", "method": {"name": "r²SCAN+U (U = 2.4 eV on Ni)", "program": "The DFT code and BoltzTraP2 26.3.1", "known_error": "In our tests on 28 metals, its plasma frequencies missed the measured ones by 13% in the median and were mostly too high, most of all in the magnets Fe and FeSn, at 1.7 and 2.6 times the measured."}, "notes": ["BoltzTraP2 interpolated the bands from 11034 irreducible k-points. The sums over the Fermi surface are at 300 K, without spin–orbit coupling. The plasma frequency is Drude's, unscreened. All electrons are taken to have one mean free path λ, which isn't calculated. Correlations that make electrons heavier are left out.", "These figures depend on the U, and this method can leave a real Mott insulator metallic.", "These are the figures of the magnetic order that is given, and can change much with that order.", "The remaining notes are on the crystal's structure and ground state.", "The magnetic orders were compared without spin–orbit coupling, which is strong on Pt, and can change which is lowest.", "r²SCAN+U can choose the wrong magnetic order, or give one to a crystal that really has none."], "caution": "The crystal's structure or ground state is in some doubt; see the notes after the results.", "values": {"plasma_frequency_eV": 1.34, "rms_fermi_velocity_1e5_m_per_s": 1.35, "resistivity_times_mean_free_path_1e-16_ohm_m2": 40.3, "lowest_plasma_frequency_eV": 1.21, "highest_plasma_frequency_eV": 1.46, "resistivity_times_mean_free_path_along_best_axis_1e-16_ohm_m2": 35.1, "resistivity_times_mean_free_path_along_worst_axis_1e-16_ohm_m2": 47.5, "spin_polarisation_of_current_percent": 99}, "structure": {"cell": {"a": 9.423, "b": 5.394, "c": 5.513, "beta": 125.31}, "sites": [["Ca", "4i", 0.2505, 0, 0.7349], ["Ni", "2a", 0, 0, 0], ["Pt", "2d", 0, 0.5, 0.5], ["O", "4i", 0.257, 0, 0.1548], ["O", "8j", 0.059, 0.2506, 0.3142]], "relaxed_in": "r²SCAN+U (U = 2.4 eV on Ni)", "starting_structure": "a calculated one from the Alexandria database"}, "ground_state": {"method": "r²SCAN+U", "program": "dft", "energy_above_hull_meV_per_atom": 91, "magnetic_order": "ferrimagnetic"}, "notes_on_the_results": {"notes": ["The plasma frequency is 1.46 eV along b, 1.33 at 13° from a and 1.21 at 13° from the normal to the ab plane, with a root mean square of 1.34.", "The resistivity times λ is 35.1 × 10⁻¹⁶ Ω m² along b, 40.2 at 4° from a and 47.5 at 4° from the normal to the ab plane, with a harmonic mean of 40.3.", "The mean plasma frequency is 1.34 eV for the spin of the positive moments and 0.08 eV for the spin of the negative moments, which add in squares. In these sums the two spins have 0.42 and 0.00 states per eV and atom. With one relaxation time, the current's spin polarisation is 99%, in favour of the spin of the positive moments.", "The remaining notes are on the crystal's structure and ground state.", "Another structure of this formula, one from Alexandria in space group P2_1/c, lies 32 meV per atom below the crystal.", "The crystal comes out as a metal with its U, which suits insulators: a U favours moments, and an order of charges or orbitals that would open a gap can be missed.", "Spin–orbit coupling takes the ground state's density of states at the Fermi level from 0.44 to 0.31 per eV per atom."]}, "run_times": {"this_property": ["r²SCAN+U single point with band energies, 25 runs (10 atoms, 9×9×9 k-mesh, spin-polarised): from 24 s (bands at 198 k-points) to 43 s (bands at 919 k-points) on 16 vCPUs (AMD EPYC), summing to 14 min.", "BoltzTraP2, band interpolation and Boltzmann transport, 3 runs (10 atoms, 7 bands): from 4 s (198 irreducible k-points) to 12 s (1,305 irreducible k-points) on 4 vCPUs (AMD EPYC), summing to 21 s.", "BoltzTraP2, band interpolation and Boltzmann transport, 2 runs (10 atoms, 7 bands): 48 s (3,913 irreducible k-points) and 6.5 min (11,034 irreducible k-points) on 32 vCPUs.", "Together these used 7.7 vCPU-hours."]}}